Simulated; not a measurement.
{"formula": "C32H28Co3N6O10", "space_group": "P-1", "property": "Bader charges", "method": {"name": "r²SCAN+rVV10, with Bader's analysis of the density", "program": "our DFT code", "known_error": "In our tests on over 100 crystals, our DFT code's and VASP's mean charges of an element differed by 0.01 e in the median, and by about 0.3 e at most, in perchlorates, where our DFT code's match a calculation with all the electrons."}, "notes": ["Sites are numbered by element in the order of the structure's list, and are given only where an element's atoms differ by 0.05 e or more.", "A Bader charge is not an oxidation state: in a salt it's usually smaller, and in an alloy it also counts how the atoms share the space.", "Our own script averages the atoms' charges, and gives any maximum of the density on a bond between two like atoms of a non-metal or metalloid to those atoms.", "The remaining notes are on the crystal's structure and ground state.", "Without a U, the gap in r²SCAN+rVV10 of a compound with moments on an open d shell can be several times too narrow.", "r²SCAN+rVV10 can choose the wrong magnetic order, or give one to a crystal that really has none."], "caution": "The crystal's structure or ground state is in some doubt; see the notes after the results.", "structure": {"cell": {"a": 8.19, "b": 9.892, "c": 10.139, "alpha": 88.75, "beta": 88.26, "gamma": 69.53}, "sites": [["N", "2i", 0.143, 0.7756, 0.0306], ["N", "2i", 0.3534, 0.8978, 0.4352], ["N", "2i", 0.4784, 0.0343, 0.7076], ["H", "2i", -0.0087, 0.7125, 0.9049], ["H", "2i", 0.0327, 0.728, 0.5998], ["H", "2i", 0.0486, 0.1146, 0.4939], ["H", "2i", 0.036, 0.4797, 0.6658], ["H", "2i", 0.1418, 0.2365, 0.7751], ["H", "2i", 0.1517, 0.4477, 0.9409], ["H", "2i", 0.2356, 0.1915, 0.2507], ["H", "2i", 0.222, 0.5505, 0.5022], ["H", "2i", 0.2743, 0.2249, 0.4137], ["H", "2i", 0.2716, 0.0848, 0.995], ["H", "2i", 0.2636, 0.9078, 0.5114], ["H", "2i", 0.3075, 0.8197, 0.1586], ["H", "2i", 0.4686, 0.5598, 0.2161], ["H", "2i", 0.4815, 0.6169, 0.5578], ["Co", "1a", 0, 0, 0], ["Co", "2i", 0.3565, 0.9179, 0.8045], ["C", "2i", 0.0283, 0.9107, 0.7033], ["C", "2i", 0.053, 0.159, 0.3946], ["C", "2i", 0.0999, 0.6738, 0.9712], ["C", "2i", 0.1661, 0.4048, 0.6429], ["C", "2i", 0.1859, 0.5278, -0.0069], ["C", "2i", 0.2228, 0.2698, 0.7042], ["C", "2i", 0.235, 0.1528, 0.3523], ["C", "2i", 0.2743, 0.7335, 0.1157], ["C", "2i", 0.2722, 0.4459, 0.5508], ["C", "2i", 0.3185, 0.484, 0.0839], ["C", "2i", 0.3635, 0.5897, 0.1466], ["C", "2i", 0.3695, 0.0064, 0.3584], ["C", "2i", 0.3898, 0.1766, 0.6703], ["C", "2i", 0.4096, 0.3261, 0.1098], ["C", "2i", 0.4394, 0.3542, 0.5173], ["C", "2i", 0.4954, 0.2198, 0.5792], ["O", "2i", 0.0511, 0.0482, 0.1904], ["O", "2i", 0.1774, 0.9175, 0.6707], ["O", "2i", 0.2229, 0.0268, 0.9443], ["O", "2i", 0.3634, 0.2358, 0.0527], ["O", "2i", 0.4669, 0.7079, 0.8075]], "relaxed_in": "r²SCAN+rVV10", "starting_structure": "a measured one from the Crystallography Open Database"}, "values": {"mean_charges_e": {"N": -1.33, "H": 0.15, "Co": 1.38, "C": 0.39, "O": -1.26}, "charges_of_unlike_sites_e": {"N1": -1.32, "N2": -1.37, "N3": -1.31, "H1": 0.09, "H2": 0.04, "H3": 0.04, "H4": 0.04, "H5": 0.1, "H6": 0.1, "H7": 0.08, "H8": 0.04, "H9": 0.07, "H10": 0.61, "H11": 0.54, "H12": 0.1, "H13": 0.1, "H14": 0.09, "Co1": 1.44, "Co2": 1.35, "C1": 1.71, "C2": -0.01, "C3": 0.54, "C4": -0.04, "C5": -0.02, "C6": -0.02, "C7": 0.03, "C8": 0.53, "C9": -0.05, "C10": -0.03, "C11": -0.03, "C12": 1.1, "C13": 0.4, "C14": 1.72, "C15": -0.01, "C16": 0.38}, "mean_basin_volumes_Å3": {"N": 13.6, "H": 5.9, "Co": 10.5, "C": 9.5, "O": 16.1}}, "ground_state": {"method": "r²SCAN+rVV10", "program": "our DFT code", "energy_above_hull_meV_per_atom": 164, "magnetic_order": "ferrimagnetic", "kind_of_order_is_decided_in_this_method": false}, "notes_on_the_results": {"notes": ["The basins leave out 3% of the cell, where the density is under 0.001 electrons per bohr³.", "The remaining notes are on the crystal's structure and ground state.", "The magnetic order is undecided, since the lowest states are too close to rank with confidence.", "The gap depends on the order: in r²SCAN+rVV10 and on the same k-points, another state, with opposed spins and no net moment, has a gap that is 0.06 eV wider."]}, "run_times": {"this_property": ["Our DFT code, r²SCAN+rVV10 single point with Bader charges (79 atoms, 60 k-points, spin-polarised): 3.5 min on 16 vCPUs (AMD EPYC)."]}}